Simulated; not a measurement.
{"formula": "Ti3AuN", "space_group": "Cmcm", "property": "Bader charges", "method": {"name": "r²SCAN, with Bader's analysis of the density", "program": "our DFT code", "known_error": "In our tests on over 100 crystals, our DFT code's and VASP's mean charges of an element differed by 0.01 e in the median, and by about 0.3 e at most, in perchlorates, where our DFT code's match a calculation with all the electrons."}, "notes": ["Sites are numbered by element in the order of the structure's list, and are given only where an element's atoms differ by 0.05 e or more.", "A Bader charge is not an oxidation state: in a salt it's usually smaller, and in an alloy it also counts how the atoms share the space.", "Our own script averages the atoms' charges, and gives any maximum of the density on a bond between two like atoms of a non-metal or metalloid to those atoms.", "Electrons between the atoms, as in an electride, count as an atom's unless the density has a maximum there.", "The values leave out spin–orbit coupling."], "structure": {"cell": {"a": 3.084, "b": 10.938, "c": 8.362}, "sites": [["Ti", "4c", 0, 0.0377, 0.25], ["Ti", "8f", 0, 0.3785, 0.0444], ["Au", "4c", 0, 0.7476, 0.25], ["N", "4a", 0, 0, 0]], "relaxed_in": "r²SCAN", "starting_structure": "a calculated one from the Alexandria database"}, "values": {"mean_charges_e": {"Ti": 1.34, "Au": -2.06, "N": -1.97}, "charges_of_unlike_sites_e": {"Ti1": 1.17, "Ti2": 1.43}, "mean_basin_volumes_Å3": {"Ti": 10.7, "Au": 26.6, "N": 11.8}}, "ground_state": {"method": "r²SCAN", "program": "our DFT code", "energy_above_hull_meV_per_atom": 39, "magnetic_order": "none"}, "notes_on_the_results": {"notes": ["The remaining notes are on the crystal's structure and ground state.", "The crystal lies 39 meV per atom above another structure of this formula, one from Alexandria in space group Pm-3m."]}, "run_times": {"this_property": ["Our DFT code, r²SCAN single point with Bader charges (10 atoms, 648 k-points): 24 s on 4 vCPUs (AMD EPYC)."]}}